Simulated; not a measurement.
{"formula": "CoUS3", "space_group": "Pnma", "property": "electric field gradients and quadrupole couplings", "method": {"name": "r²SCAN", "program": "dft", "known_error": "In our tests on 74 crystals, none a known magnet or with a U, 83 quadrupole couplings lay typically 10% from the measured ones, but small ones can be far off, and in four salts with nearly degenerate d orbitals Fe's Mössbauer splittings were mostly 1.6 to 3 times too large."}, "notes": ["The gradients are for atoms at rest. Vzz is the tensor's principal value of largest size. A coupling is the size of eQVzz/h, for the isotope's tabulated quadrupole moment Q (Stone, IAEA, INDC(NDS)-0833, 2021). A site's number counts its element's sites in the structure's order.", "Spin–orbit coupling is left out, which can move the gradients at and beside U. In our tests it moved some heavy elements' by next to nothing, and Bi's in Bi₂Se₃ by over half.", "The gradients are those of the magnetic state, whose order, uneven filling of the orbitals or slight distortion can give a site a gradient or an asymmetry that the structure's symmetry forbids. Where it makes a site's atoms differ, the largest is given. An NQR line leaves out the hyperfine field of that order, which would split it.", "The remaining notes are on the crystal's structure and ground state.", "A partly filled 5f shell has several states in r²SCAN, and a calculation can end in one that is up to 0.1 eV per atom above the lowest, with another gap and another ranking of the magnetic orders.", "The ground state's moments on uranium are the spins alone, without the orbital moments that spin–orbit coupling brings. The real moments on uranium, and their order, may be quite different, or they may vanish.", "r²SCAN puts the filled 5f levels of uranium too high and the empty ones too low, which can close a gap, and then makes its magnetic order unreliable.", "Without a U, r²SCAN can turn an insulating sulfide or selenide with moments into a metal, as r²SCAN did GaV₄S₈ in our tests, though most such metals had no gap in HSE06 either.", "r²SCAN can give a metal moments that are too large, or that the real one lacks, and can choose the wrong order."], "caution": "Some of these results are doubtful; see the notes after them.", "values": {"sites": {"Co": {"Vzz_1e21_V_per_m2": -2.86, "asymmetry": 0.48, "Vzz_axis": "towards a neighbouring S", "isotope": "59Co", "quadrupole_coupling_size_MHz": 29.0, "highest_NQR_line_MHz": 6.07}, "U": {"Vzz_1e21_V_per_m2": null}, "S1": {"Vzz_1e21_V_per_m2": 6.29, "asymmetry": 0.63, "isotope": "33S", "quadrupole_coupling_size_MHz": 10.6, "highest_NQR_line_MHz": 5.62}, "S2": {"Vzz_1e21_V_per_m2": 7.38, "asymmetry": 0.02, "isotope": "33S", "quadrupole_coupling_size_MHz": 12.4, "highest_NQR_line_MHz": 6.19}}}, "structure": {"cell": {"a": 7.027, "b": 8.642, "c": 5.943}, "sites": [["Co", "4a", 0, 0, 0], ["U", "4c", 0.1232, 0.25, 0.4375], ["S", "4c", 0.4701, 0.25, 0.6307], ["S", "8d", 0.1735, 0.5523, 0.6702]], "relaxed_in": "r²SCAN", "starting_structure": "a calculated one from the Open Quantum Materials Database"}, "ground_state": {"method": "r²SCAN", "program": "dft", "energy_above_hull_meV_per_atom": 20, "magnetic_order": "ferromagnetic"}, "notes_on_the_results": {"notes": ["In 10²¹ V/m², Vzz comes out as −10.3 (asymmetry 0.87) at U. That isn't given as a value, since the f shell may be partly filled, and this calculation can't be relied on for which of its orbitals are filled.", "By Löwdin's projections, Co's d orbitals hold 7.76 electrons, and dxy + dx²−y² − (dxz + dyz)/2 − dz² is 0.00, with z along the axis of Vzz. These counts move charge from anions to cations, so they compare only between sites with like neighbours, and to about 0.03 electron. A positive imbalance makes Vzz more positive, but uneven p orbitals, which aren't counted, often outweigh it.", "At S1 and S2, a coarser mesh of k-points may change the gradient by up to a quarter, or by 0.04 × 10²¹ V/m² where it is small.", "Where the asymmetry is near 1, Vzz's sign and axis say little."]}, "run_times": {"this_property": ["r²SCAN single point with electric field gradients, 2 runs (20 atoms, spin-polarised): 2.1 min (240 k-points) and 3.5 min (540 k-points) on 16 vCPUs (AMD EPYC).", "r²SCAN single point (20 atoms, 240 k-points, spin-polarised): 95 s on 16 vCPUs (AMD EPYC).", "Together these used 1.9 vCPU-hours."]}}